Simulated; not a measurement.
{"subject": "Diffusion of one Cu adatom on bare CoSi₂(111), ending in a Si–Co–Si trilayer", "series": ["Adatoms on bare CoSi₂(111), ending in a Si–Co–Si trilayer, in which the adatom changes", "Cu adatoms on bare faces of compounds and semiconductors, in which the substrate changes"], "substrate": "The cell has Co₂₇Si₅₄ and one adatom, in 11.26 × 11.26 Å at 120°, and is 23.1 Å high. The slab was cut from the bulk crystal, with 3 Si–Co–Si trilayers. The lowest is held at the bulk's places. Its lattice constants are r²SCAN+rVV10's. The clean slab was relaxed in each semilocal method, also from one random shake, which found nothing lower by over 0.02 eV.", "method": {"r²SCAN+rVV10": "Plane-wave PAW in the DFT code, with a cutoff of 510 eV (the middle of a smooth one), 3 × 3 k-points centred on Γ, Gaussian smearing of 0.15 eV extrapolated to zero, and a dipole correction. Sites and saddles were run without spin, unless a test of each found a lower magnetic state. Each site and saddle is converged to 0.03 eV/Å on DFT's own forces, and each saddle's DFT curvature along its path is negative or nearly zero, unless a doubt says otherwise. Forces had an SCF tolerance of 1e-6 eV an atom, which is looser than the default. Each energy had the default, and the program's search for lower electronic states.", "rev-vdW-DF2": "Converged in the same way in the same cell, with a cutoff of 420 eV. Its points began at r²SCAN+rVV10's, and it had no search of its own for other sites or paths.", "RPBE": "Converged in the same way in the same cell, with a cutoff of 420 eV. Its points began at r²SCAN+rVV10's, and it had no search of its own for other sites or paths.", "search": "The learned potential PET-OMat-S v1.0.0 and then PET-OMAD-S v1.0.0, corrected to this case's 10 r²SCAN+rVV10 points, proposed the structures. From 7 unlike places it found 2 sites and traced 1 path between sites. Exchange with the surface's atoms isn't covered. Every energy here is DFT's, but which sites a saddle joins, and the stability of each point in other directions, rest on that corrected potential.", "left_out": "The energies have no zero-point or thermal part, and no spin–orbit coupling. The cell is neutral, and the surface has no defects but those named."}, "known_errors": ["Against 87 measured barriers on flat faces, mostly of metals, r²SCAN+rVV10's median error is 26% (0.08 eV), more often too high than too low, which misses our mark of 20%. Between cases that share an adatom or a substrate and differ by over 0.1 eV, it has the right order in 169 of 186 pairs, with a mean error of 47% of the mean difference. The measurements have errors too, and those of different laboratories sometimes differ severalfold. Only 9 of them aren't on metals (Ge(001), Si(001), TiO2(110), graphene), and there the median error is 31% (0.09 eV), or 26% in PBEsol.", "Against 26 measured adsorption energies of metal atoms, nearly all on metals, r²SCAN+rVV10's median error is 26% (0.53 eV; always guessing the measured median gives 15%), and it binds too strongly in 21. That misses our mark of 10%.", "A harder search from other starts, begun on another potential, was made for 19 random cases of this sort (4 slower ones, on the less symmetric faces above all, had not ended, and may do worse). It changed 1 of 18 barriers by over 0.03 eV (+0.12 eV), and 3 more had a value in only one of the searches. Rearranged structures are only met by chance, and it met one over 0.1 eV below the usual search's lowest in 4 of those cases. In one its lowest site was 0.1 eV (3%) lower.", "Thicker or wider slabs of this sort weren't tried with an adatom."], "meanings": "An adsorption energy is from the clean slab and the free atom, and is negative where the atom binds. A barrier for hopping is the highest saddle on the lowest route that was found from the adatom's lowest site to a copy of it, less that site's energy. A structure counts as rearranged, and not as a site, if an atom of the slab has left its place, or if the adatom lies over 2 Å below where it would touch the slab from above (by covalent radii).", "energies_eV": {"barrier for hopping, in the easiest direction": {"r²SCAN+rVV10": 1.174, "rev-vdW-DF2": 0.914, "RPBE": 0.908}, "adsorption energy": {"r²SCAN+rVV10": -4.781, "rev-vdW-DF2": -4.058, "RPBE": -3.645}}, "agreement_between_methods": ["The barrier for hopping spans 0.266 eV among these 3 methods, or 27% of their mean size.", "The adsorption energy spans 1.136 eV among these 3 methods, or 27% of their mean size.", "They agree on the sign of each energy that more than one of them gives."], "rates_per_second": {"about": "At 25, 100, 250 and 400 °C, for crossing one copy of that saddle from the site that its barrier counts from, by transition-state theory with no tunnelling or recrossing. Every method takes r²SCAN+rVV10's prefactors, which treat the adatom alone, on a held slab, as a quantum harmonic oscillator. The prefactors haven't been checked against measurements, and an error of 0.1 eV in a barrier changes a rate 49-fold at 25 °C and 5.6-fold at 400 °C.", "hopping, in the easiest direction": {"prefactor": "1.2e13, 1.2e13, 1.2e13, 1.2e13 (from vibrations of 5.3, 5.4 and 5.4 THz at the site, and 2.2 and 6.3 THz across the saddle)", "r²SCAN+rVV10": "1.7e-7, 1.7e-3, 5.7e1, 1.9e4", "rev-vdW-DF2": "4.3e-3, 5.4e0, 1.8e4, 1.7e6", "RPBE": "5.4e-3, 6.5e0, 2.1e4, 1.9e6", "fastest_over_slowest": "3.1e4, 3.9e3, 3.7e2, 98"}}, "routes_in_r²SCAN+rVV10": {"barrier for hopping, in the easiest direction": "Routes of this height span the whole plane. On the corrected potential one of them has 1 move, of 3.8 Å, and advances by (1.9, 3.2) Å."}, "sites_and_saddles_in_r²SCAN+rVV10": {"lowest site": {"nearest_neighbours_A": "3 Si at 2.36, 1 Si at 2.38, 3 Co at 2.53", "height_over_the_clean_slab's_outermost_atom_A": 0.77, "most_displaced_atom_of_the_slab": "Si, by 0.15 Å", "adatom's_Bader_charge_e": 0.02, "adatom's_Hirshfeld_moment_muB": 0.0, "change_in_the_work_function_eV": -0.16, "atoms_around_the_adatom_A": "Cu 0.00 0.00 0.00; Si 1.96 1.13 -0.66; Si -1.96 1.13 -0.66; Si 0.00 -2.26 -0.66; Si 0.00 0.00 -2.38; Co 0.00 2.12 -1.39; Co 1.83 -1.06 -1.39; Co -1.83 -1.06 -1.39"}, "saddle of the hop": {"energy_over_the_lowest_site_eV": 1.174, "nearest_neighbours_A": "1 Co at 2.25, 2 Si at 2.50", "height_over_the_clean_slab's_outermost_atom_A": 1.47, "most_displaced_atom_of_the_slab": "Co, by 0.09 Å", "adatom's_Bader_charge_e": 0.14, "adatom's_Hirshfeld_moment_muB": 0.0, "change_in_the_work_function_eV": -0.5, "adatom's_rough_share_of_the_motion_along_the_path": 0.95, "atoms_around_the_adatom_A": "Cu 0.00 0.00 0.00; Co -0.26 -0.15 -2.23; Si 1.64 -1.22 -1.43; Si -0.24 2.03 -1.43; Si -2.13 -1.23 -1.45; Si 1.63 0.95 -2.96; Si -0.24 -2.32 -2.96; Si -2.13 0.95 -2.96; Co 3.50 -0.14 -2.12; Co 1.63 3.10 -2.12"}}, "clean_surface": {"work_function_eV": {"r²SCAN+rVV10": 5.36, "rev-vdW-DF2": 5.28, "RPBE": 5.04}}, "free_atom": {"moment_muB": {"r²SCAN+rVV10": 1.0, "rev-vdW-DF2": 1.0, "RPBE": 1.0}}, "run_times": ["r²SCAN+rVV10 relaxation of a clean slab (81 atoms): 831 s on 16 vCPUs (AMD EPYC).", "search for sites and paths on the learned potential PET-OMat-S v1.0.0 (82 atoms): 63 s on 8 vCPUs (Intel Xeon).", "r²SCAN+rVV10 single points that steer the search in the DFT code, 2 runs (82 atoms): 32 to 150 s each on 16 vCPUs (AMD EPYC).", "search for sites and paths on the learned potential PET-OMAD-S v1.0.0, corrected to the DFT points so far, 2 runs (82 atoms): 99 to 202 s each on 8 vCPUs (AMD EPYC, Intel Xeon).", "r²SCAN+rVV10 points that settle a minimum, and its search for lower states, in the DFT code (82 atoms): 425 s on 16 vCPUs (AMD EPYC).", "r²SCAN+rVV10 points that settle a saddle, and its search for lower states, in the DFT code (82 atoms): 521 s on 16 vCPUs (AMD EPYC).", "r²SCAN+rVV10 single point of a clean slab, with the search for lower states, in the DFT code (81 atoms): 349 s on 16 vCPUs (AMD EPYC).", "r²SCAN+rVV10 states of a free atom in the DFT code (1 atoms): 30 s on 8 vCPUs (AMD EPYC).", "r²SCAN+rVV10 single points for the adatom's vibrations in the DFT code, 2 runs (82 atoms): 146 to 156 s each on 16 vCPUs (AMD EPYC).", "rev-vdW-DF2 relaxation of a clean slab, 2 runs (81 atoms): 42 to 301 s each on 16 vCPUs (AMD EPYC).", "rev-vdW-DF2 single point of a clean slab, with the search for lower states, in the DFT code (81 atoms): 312 s on 16 vCPUs (AMD EPYC).", "rev-vdW-DF2 states of a free atom in the DFT code (1 atoms): 23 s on 8 vCPUs (AMD EPYC).", "rev-vdW-DF2 points that settle a minimum, and its search for lower states, in the DFT code (82 atoms): 206 s on 16 vCPUs (AMD EPYC).", "rev-vdW-DF2 points that settle a saddle, and its search for lower states, in the DFT code (82 atoms): 227 s on 16 vCPUs (AMD EPYC).", "RPBE relaxation of a clean slab, 2 runs (81 atoms): 31 to 265 s each on 16 vCPUs (AMD EPYC, Intel Xeon).", "RPBE single point of a clean slab, with the search for lower states, in the DFT code (81 atoms): 216 s on 16 vCPUs (AMD EPYC).", "RPBE states of a free atom in the DFT code (1 atoms): 11 s on 8 vCPUs (AMD EPYC).", "RPBE points that settle a minimum, and its search for lower states, in the DFT code (82 atoms): 158 s on 16 vCPUs (AMD EPYC).", "RPBE points that settle a saddle, and its search for lower states, in the DFT code (82 atoms): 156 s on 16 vCPUs (AMD EPYC)."]}